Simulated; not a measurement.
{"formula": "Pt2RhSb", "space_group": "P4/mmm", "property": "Mössbauer parameters", "of": {"nucleus": "121Sb"}, "method": {"name": "r²SCAN", "program": "dft", "known_error": "In our tests its isomer shifts missed 16 measured ones by 0.5 mm/s on average, and its quadrupole couplings missed 83 measured ones of various elements, three of them Sb's, by 10% in the median."}, "notes": ["The parameters are for atoms at rest. Velocities are for the γ ray of 37.13 keV. The coupling is eQVzz, for the ground level's tabulated quadrupole moment Q of −543 mb (Stone, IAEA, INDC(NDS)-0833, 2021).", "The isomer shift is against InSb, from the density at the nucleus by a straight line that is fitted to the measured shifts of 16 sites. In our tests that line put InSb itself at +0.47 mm/s, and not at zero. How well it ranks similar crystals hasn't been tested.", "Spin–orbit coupling is left out, which can move the gradients at and beside Pt and Sb. In our tests it moved some heavy elements' by next to nothing, and Bi's in Bi₂Se₃ by over half."], "values": {"sites": {"Sb": {"isomer_shift_mm_per_s": 1.25, "quadrupole_coupling_mm_per_s": -3.45, "Vzz_1e21_V_per_m2": 7.88, "asymmetry": 0, "Vzz_axis": "along c"}}}, "structure": {"cell": {"a": 3.949, "c": 4.118}, "sites": [["Pt", "2e", 0, 0.5, 0.5], ["Rh", "1a", 0, 0, 0], ["Sb", "1c", 0.5, 0.5, 0]], "relaxed_in": "r²SCAN", "starting_structure": "a calculated one from the Alexandria database"}, "ground_state": {"method": "r²SCAN", "program": "dft", "energy_above_hull_meV_per_atom": 63, "magnetic_order": "none"}, "notes_on_the_results": {"notes": ["By Löwdin's projections, Sb's valence shell holds 1.62 s and 3.06 p electrons, of which the p orbital along the axis of Vzz holds 1.01 electrons, and the two across it 1.03 each on average. These counts move charge from anions to cations, so they compare only between sites with like neighbours, and to about 0.03 electron. In our tests an imbalance of under 0.2 electron followed the gradient poorly. In a few test crystals an s electron was worth about −19 mm/s of shift, and a p electron +1."]}, "run_times": {"this_property": ["r²SCAN single point with electric field gradients (4 atoms, 14,896 k-points): 21 s on 16 vCPUs (AMD EPYC).", "r²SCAN single point with electric field gradients (4 atoms, 6,144 k-points): 25 s on 4 vCPUs (AMD EPYC).", "r²SCAN single point (4 atoms, 3,168 k-points): 19 s on 4 vCPUs (AMD EPYC).", "Together these used 8.5 vCPU-minutes."]}}